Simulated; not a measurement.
{"formula": "CsRbPb2Sb2", "space_group": "P3m1", "property": "relaxed structure and formation energy", "method": {"name": "r²SCAN+rVV10", "program": "dft"}, "notes": ["A learned potential took the relaxation's first steps, and DFT finished it. No distortion of lower symmetry was looked for, except any that an order of spins or orbitals brings, so the crystal may be unstable against one.", "The values with spin–orbit coupling rest on a further run, with no atom moved. All the others leave it out.", "The hull is built from a list of measured and predicted phases of these elements, in the same method. Most of those were relaxed by a learned potential and then loosely by DFT, which in a few left the potential's cell as it was.", "Without spin–orbit coupling, which lowers free atoms of Tl, Pb, Bi and Po, the cohesive energy is too high.", "A label such as Pb1 counts that element's sites, in the structure's order.", "The formation energy is relative to bcc Cs, bcc Rb, fcc Pb and rhombohedral Sb.", "Our list of phases has no other structure of this formula, so none was compared.", "Its two gaps alone don't show whether spin–orbit coupling has inverted the bands.", "Without spin–orbit coupling, the gap in r²SCAN+rVV10 of a compound of Pb, Bi or Po can be far wider than the real one, as it is in PbTe and Bi₂Te₃.", "With spin–orbit coupling a gap in r²SCAN+rVV10 is usually too narrow, unless the bands are inverted, so it needn't be nearer the real one than the gap without."], "caution": "Some of these results are doubtful; see the notes after them.", "structure": {"cell": {"a": 4.591, "c": 13.497}, "sites": [["Cs", "1a", 0, 0, 0], ["Rb", "1b", "1/3", "2/3", 0.5007], ["Pb", "1c", "2/3", "1/3", 0.2159], ["Pb", "1c", "2/3", "1/3", 0.7013], ["Sb", "1a", 0, 0, 0.3211], ["Sb", "1b", "1/3", "2/3", 0.8065]], "relaxed_in": "r²SCAN+rVV10", "before_relaxation": {"source": "a calculated one from the Open Quantum Materials Database", "space_group": "P3m1", "cell": {"a": 4.625, "c": 13.786}, "sites": [["Cs", "1a", 0, 0, 0], ["Rb", "1b", "1/3", "2/3", 0.5001], ["Pb", "1c", "2/3", "1/3", 0.2169], ["Pb", "1c", "2/3", "1/3", 0.706], ["Sb", "1a", 0, 0, 0.3217], ["Sb", "1b", "1/3", "2/3", 0.8103]]}}, "values": {"formation_energy_eV_per_atom": -0.429, "energy_above_hull_meV_per_atom": 14, "cohesive_energy_eV_per_atom": 2.66, "band_gap_eV": 0.59, "gap_is_direct": false, "least_direct_gap_eV": 0.72, "density_g_per_cm3": 5.91, "volume_Å3_per_atom": 41.06, "magnetic_order": "none", "formation_energy_with_spin_orbit_eV_per_atom": -0.425, "band_gap_with_spin_orbit_eV": 0.24, "least_direct_gap_with_spin_orbit_eV": 0.27, "dimensions_of_bonding": 3, "is_polar": true, "nearest_neighbours_Å": {"Pb–Sb": 3.01, "Rb–Sb": 3.59, "Cs–Sb": 3.72}, "neighbours": {"Cs": "3 Sb at 3.72 Å, 3 Pb at 3.94 Å and 6 Cs at 4.59 Å [1 more Sb at 4.33 Å]", "Rb": "3 Sb at 3.59 Å and 3 Pb at 3.79 Å [1 more Sb at 4.13 Å]", "Pb1": "3 Sb at 3.01 Å and 3 Cs at 3.94 Å", "Pb2": "3 Sb at 3.01 Å and 3 Rb at 3.79 Å", "Sb1": "3 Pb at 3.01 Å and 3 Rb at 3.59 Å", "Sb2": "3 Pb at 3.01 Å and 3 Cs at 3.72 Å"}, "lowest_mixture_of_other_formulas": [{"formula": "CsPbSb", "space_group": "Cmc2_1", "share_of_atoms": 0.5, "formation_energy_eV_per_atom": -0.469, "structure_is_from": "our own calculations"}, {"formula": "RbPbSb", "space_group": "Pnma", "share_of_atoms": 0.5, "formation_energy_eV_per_atom": -0.416, "structure_is_from": "OQMD"}], "energy_above_that_mixture_meV_per_atom": 14}, "notes_on_the_results": {"notes": ["With a gap as narrow as this crystal's, r²SCAN+rVV10 can put the wrong valley lowest, as it does in Ge.", "No moments survive from a start with parallel spins.", "The band gap is indirect, from a point near k = (0.06, 0.04, 0.01) to Γ. At their nearest, the two edges' k-points lie 0.15 Å⁻¹ apart. The least direct gap lies at a point near k = (0.06, 0, 0). Here k is in the reciprocal axes of the conventional cell."], "on_the_method": {"known_error": "On compounds with a large volume per atom in our tests, it missed measured formation enthalpies by 0.06 eV per atom and volumes by 1.7% on average. Its competing phases and elements may have used any of our builds. Put on one zero, their energies agreed within 0.13 meV per atom in nine of ten, but about one magnetic run in fifty ended in another state."}}, "run_times": {"relaxation_and_ground_state": ["The learned potential PET-MAD, first guess at the structure, which DFT may not use (6 atoms): 14 s on 4 vCPUs (Intel Xeon).", "r²SCAN+rVV10 single point, 2 runs (6 atoms): 8 s (72 k-points) and 11 s (50 k-points, spin-polarised) on 4 vCPUs.", "r²SCAN+rVV10 relaxation, 2 runs (6 atoms, 6 steps): 6 s (192 k-points) and 10 s (144 k-points) on 16 vCPUs.", "r²SCAN+rVV10 single point with band energies, 3 runs (6 atoms, 144 k-points): from 12 s (bands at 20 k-points) to 17 s (bands at 70 k-points) on 4 vCPUs, summing to 41 s.", "r²SCAN+rVV10+SOC single point with band energies, 2 runs (6 atoms, 72 k-points): 8 s (with a search for the band edges over many further k-points) and 16 s (bands at 11 k-points) on 16 vCPUs.", "Together these used 16 vCPU-minutes."]}}